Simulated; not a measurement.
{"formula": "Ca3Mg7Rh4", "space_group": "C2/m", "property": "plasma frequency and Fermi velocity", "method": {"name": "r²SCAN", "program": "The DFT code and BoltzTraP2 26.3.1", "known_error": "In our tests on 28 metals, its plasma frequencies missed the measured ones by 13% in the median and were mostly too high, most of all in the magnets Fe and FeSn, at 1.7 and 2.6 times the measured."}, "notes": ["BoltzTraP2 interpolated the bands from 4222 irreducible k-points. The sums over the Fermi surface are at 300 K, without spin–orbit coupling. The plasma frequency is Drude's, unscreened. All electrons are taken to have one mean free path λ, which isn't calculated. Correlations that make electrons heavier are left out."], "values": {"plasma_frequency_eV": 3.39, "rms_fermi_velocity_1e5_m_per_s": 5.17, "resistivity_times_mean_free_path_1e-16_ohm_m2": 23.5, "lowest_plasma_frequency_eV": 3.32, "highest_plasma_frequency_eV": 3.49, "resistivity_times_mean_free_path_along_best_axis_1e-16_ohm_m2": 22.2, "resistivity_times_mean_free_path_along_worst_axis_1e-16_ohm_m2": 25.2}, "structure": {"cell": {"a": 16.099, "b": 4.293, "c": 10.28, "beta": 124.77}, "sites": [["Ca", "2a", 0, 0, 0], ["Ca", "4i", 0.307, 0, 0.2927], ["Mg", "2c", 0, 0, 0.5], ["Mg", "4i", 0.1689, 0, 0.4215], ["Mg", "4i", 0.3139, 0, 0.9818], ["Mg", "4i", 0.4882, 0, 0.724], ["Rh", "4i", 0.1046, 0, 0.8117], ["Rh", "4i", 0.3276, 0, 0.7296]], "relaxed_in": "r²SCAN", "starting_structure": "a calculated one from the Alexandria database"}, "ground_state": {"method": "r²SCAN", "program": "dft", "energy_above_hull_meV_per_atom": 52, "magnetic_order": "none"}, "notes_on_the_results": {"notes": ["The plasma frequency is 3.49 eV along c, 3.35 along b and 3.32 normal to the bc plane, with a root mean square of 3.39. On their own k-mesh, these sums have 0.34 states per eV and atom at the Fermi level.", "The resistivity times λ is 22.2 × 10⁻¹⁶ Ω m² at 10° from c, 23.2 along b and 25.2 at 10° from the normal to the bc plane, with a harmonic mean of 23.5."]}, "run_times": {"this_property": ["r²SCAN single point with band energies, 13 runs (14 atoms, 160 k-points): from 15 s (bands at 85 k-points) to 49 s (bands at 1,056 k-points) on 16 vCPUs (AMD EPYC), summing to 7.0 min.", "BoltzTraP2, band interpolation and Boltzmann transport, 4 runs (14 atoms): from 3 s (6 bands, 85 irreducible k-points) to 13 s (7 bands, 1,453 irreducible k-points) on 4 vCPUs (AMD EPYC), summing to 25 s.", "BoltzTraP2, band interpolation and Boltzmann transport (14 atoms, 7 bands, 4,222 irreducible k-points): 57 s on 32 vCPUs (AMD EPYC).", "Together these used 2.4 vCPU-hours."]}}